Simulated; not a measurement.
{"formula": "MoSe2", "space_group": "P-6m2", "property": "surface energy and band edges", "of": {"face": "(0 0 0 1)", "termination": "Se, with Mo at 1.66 Å beneath it as cut"}, "method": {"name": "r²SCAN+rVV10 on a slab, with HSE06 for the band edges that are marked so", "program": "dft", "known_error": "In our tests on ten faces, ionisation energies were on average 0.4 eV off in HSE06 and 0.8 in r²SCAN, and up to 1.1 and 1.7 too low (MgO), and seven faces' affinities 0.3 and 0.4 eV off on average, and up to 0.9 and 1.2; the surface energy is untested."}, "notes": ["Layers, chains or molecules can stay where the learned potential left them, with forces under the limit, so the outer atoms' moves are unsure.", "The cut breaks no bond between nearest neighbours.", "The slab is bare and stoichiometric. A learned potential (PET-OMat) chose its cut and starting positions, from which r²SCAN+rVV10 relaxed it, with its middle held. A reconstruction may have been missed.", "The remaining notes are on the crystal's structure and ground state.", "The gap in r²SCAN+rVV10 is typically 20 to 30% too narrow, by our tests."], "caution": "The crystal's structure or ground state is in some doubt; see the notes after the results.", "values": {"surface_energy_J_per_m2": 0.12, "cleavage_energy_meV_per_A2": 15.5, "ionisation_energy_eV": 5.43, "electron_affinity_eV": 4.09, "ionisation_energy_hse06_eV": 5.64, "electron_affinity_hse06_eV": 3.84, "gap_at_face_eV": 1.34, "tensile_surface_stress_averaged_over_directions_N_per_m": 0.0, "outer_atoms_move_out_from_slab_middle_A": {"Se": 0.0}}, "structure": {"cell": {"a": 3.302, "c": 7.165}, "sites": [["Mo", "1a", 0, 0, 0], ["Se", "2h", "1/3", "2/3", 0.2314]], "relaxed_in": "r²SCAN+rVV10", "starting_structure": "a calculated one from the Alexandria database", "slab": {"atoms": 9, "thickness_A": 21.5, "surface_cell": {"a": 3.3, "b": 3.3, "gamma": 120.0}}}, "ground_state": {"method": "r²SCAN+rVV10", "program": "dft", "energy_above_hull_meV_per_atom": 26, "magnetic_order": "none"}, "notes_on_the_results": {"notes": ["The remaining notes are on the crystal's structure and ground state.", "The crystal lies 26 meV per atom above another structure of this formula, one from the Materials Project in space group R3m.", "Another structure of this formula, one from the Materials Project in space group P6_3/mmc, lies 20 meV per atom below the crystal."]}, "run_times": {"this_property": ["The learned potential PET-OMat, first guess at the structure, which DFT may not use (3 atoms): 8 s on 4 vCPUs (AMD EPYC).", "The learned potential PET-OMat, screening and relaxations of candidate slabs (at most 128 atoms, 12 faces): 90 s on 16 vCPUs (AMD EPYC).", "r²SCAN+rVV10 relaxation in a fixed cell, 2 runs (25 k-points, cell with vacuum, 2 steps): 8 s (6 atoms) and 24 s (9 atoms) on 4 vCPUs (Intel Xeon).", "r²SCAN+rVV10 single point, 4 runs: from 4 s (3 atoms, 196 k-points) to 19 s (9 atoms, 49 k-points, cell with vacuum) on 4 vCPUs (Intel Xeon), summing to 38 s.", "r²SCAN+rVV10 single point with band energies, 3 runs: from 4 s (3 atoms, 256 k-points, bands at 1 k-point) to 29 s (9 atoms, 49 k-points, bands at 19 k-points, cell with vacuum) on 4 vCPUs, summing to 37 s.", "HSE06 single point with band energies (3 atoms, 256 k-points, bands at 3 k-points): 13 s on 16 vCPUs (AMD EPYC).", "HSE06 single point (6 atoms, 16 k-points, cell with vacuum): 6 s on 16 vCPUs (AMD EPYC).", "Together these used 37 vCPU-minutes."]}}